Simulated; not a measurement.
{"formula": "Hg3PaCl6", "space_group": "C2/m", "property": "relaxed structure and formation energy", "method": {"name": "r²SCAN+rVV10", "program": "dft", "known_error": "On compounds of Pa to Cm in our tests, with or without rVV10, it missed over 50 measured formation enthalpies by 0.07 to 0.08 eV per atom and 147 volumes by 2.2% on average. Its competing phases and elements may have used any of our builds. Put on one zero, their energies agreed within 0.13 meV per atom in nine of ten, but about one magnetic run in fifty ended in another state."}, "notes": ["DFT took every step of the relaxation. No distortion of lower symmetry was looked for, except any that an order of spins or orbitals brings, so the crystal may be unstable against one.", "The values with spin–orbit coupling rest on a further run, with no atom moved. All the others leave it out. With Pa to Cm we haven't tested the coupling's effect on the formation energy against measurement, and it can differ much between functionals and between programs.", "The hull is built from a list of measured and predicted phases of these elements, in the same method. Most of those were relaxed by a learned potential and then loosely by DFT, which in a few left the potential's cell as it was.", "In our tests the cohesive energies of Th to Cm missed by up to 1 eV per atom.", "The states at the Fermi level are averaged over about 0.1 eV.", "A label such as Hg1 counts that element's sites, in the structure's order.", "Few compounds of Pa have been made, so a missing competing phase is likelier than usual.", "Protactinium has no stable isotope, so this crystal is radioactive."], "caution": "Some of these results are doubtful; see the notes after them.", "structure": {"cell": {"a": 11.348, "b": 8.954, "c": 8.058, "beta": 128.97}, "sites": [["Hg", "2a", 0, 0, 0], ["Hg", "4i", 0.0092, 0, 0.3408], ["Pa", "2d", 0, 0.5, 0.5], ["Cl", "4i", 0.4132, 0, 0.7225], ["Cl", "8j", 0.1965, 0.2968, 0.7382]], "relaxed_in": "r²SCAN+rVV10", "before_relaxation": {"source": "a guess, made by putting other elements into another crystal's structure, and relaxing or resizing it with learned potentials", "space_group": "P2_1/c", "cell": {"a": 8.086, "b": 9.126, "c": 12.453, "beta": 128.5}, "sites": [["Hg", "2a", 0, 0, 0], ["Hg", "4e", 0.335, 0.0097, 0.0015], ["Pa", "2d", 0.5, 0, 0.5], ["Cl", "4e", 0.2167, 0.6338, 0.9913], ["Cl", "4e", 0.2213, 0.1769, 0.313], ["Cl", "4e", 0.4372, 0.6732, 0.8156]]}}, "values": {"formation_energy_eV_per_atom": -1.447, "energy_above_hull_meV_per_atom": 0, "cohesive_energy_eV_per_atom": 3.14, "band_gap_eV": 0.0, "states_at_fermi_level_per_eV_per_atom": 0.07, "unenhanced_sommerfeld_coefficient_mJ_per_K2_per_mol_of_atoms": 0.17, "density_g_per_cm3": 5.45, "volume_Å3_per_atom": 31.83, "magnetic_order": "none", "list_of_orders": [{"order": "parallel spins", "energy_meV_per_magnetic_atom": -2.1}, {"order": "no moments", "energy_meV_per_magnetic_atom": 0}], "formation_energy_with_spin_orbit_eV_per_atom": -1.445, "band_gap_with_spin_orbit_eV": 0.0, "states_at_fermi_level_with_spin_orbit_per_eV_per_atom": 0.08, "dimensions_of_bonding": 1, "is_polar": false, "nearest_neighbours_Å": {"Pa–Cl": 2.53, "Hg–Hg": 2.68}, "neighbours": {"Hg1": "2 Hg at 2.68 Å (180° apart) and 4 Cl at 3.24 Å", "Hg2": "2 Hg at 2.68 and 2.70 Å (175° apart)", "Pa": "6 Cl (2 at 2.53 and 4 at 2.57 Å) [PaCl₆ octahedron]", "Cl1": "1 Pa at 2.53 Å", "Cl2": "1 Pa at 2.57 Å and 2 Hg at 3.24 and 3.32 Å"}, "lowest_mixture_of_other_formulas": [{"formula": "PaCl4", "space_group": "I4_1/amd", "share_of_atoms": 0.5, "formation_energy_eV_per_atom": -2.295, "structure_is_from": "the Materials Project"}, {"formula": "HgCl", "space_group": "I4/mmm", "share_of_atoms": 0.4, "formation_energy_eV_per_atom": -0.738, "structure_is_from": "the Materials Project"}, {"formula": "Hg", "share_of_atoms": 0.1}], "energy_above_that_mixture_meV_per_atom": -4}, "notes_on_the_results": {"notes": ["The crystal's relaxation began in space group P2_1/c with 20 atoms in the primitive cell, and ended within 0.03 Å of the higher symmetry of space group C2/m.", "Through its 4 Cl, Hg1 shares edges with 2 Pa. Through its 6 Cl, Pa shares edges with 2 Hg.", "The strongest bonds, judged by their lengths, form chains and separate PaCl₆ groups, and the shortest contact between those is Hg–Cl at 3.24 Å.", "Started from a learned potential's guess instead, DFT relaxes the crystal into another form, which isn't clearly lower.", "The formation energy is relative to solid Hg, tetragonal Pa and Cl₂ molecules.", "No other structure of this formula was found to lie lower.", "This is the lowest state found from two collinear starts. The list's distances and energies, per Hg, are from rougher runs with fewer k-points, on the structure relaxed from parallel spins. With the two compared states relaxed and with the full k-points, none of them keeps its moments.", "r²SCAN puts the filled 5f levels of protactinium too high and the empty ones too low, which can close a gap. Such salts are usually insulators, so the real crystal may well have a gap."]}, "run_times": {"relaxation_and_ground_state": ["The learned potential PET-MAD, first guess at the structure, which DFT may not use (20 atoms): 17 s on 4 vCPUs (AMD EPYC).", "r²SCAN+rVV10 single point, 9 runs: from 7 s (20 atoms, 3×3×3 k-mesh, spin-polarised) to 33 s (20 atoms, 36 k-points, spin-polarised, light settings) on 16 vCPUs, summing to 2.6 min.", "r²SCAN+rVV10 relaxation, 13 runs (20 atoms): from 6 s (36 k-points, 2 steps) to 3.0 min (72 k-points, spin-polarised, 7 steps) on 16 vCPUs, summing to 16 min.", "r²SCAN+rVV10 single point with band energies (10 atoms, 150 k-points, bands at 213 k-points): 27 s on 16 vCPUs (Intel Xeon).", "r²SCAN+rVV10 single point with density of states (10 atoms, 60 k-points, 480-point k-mesh for the density of states): 6 s on 16 vCPUs (AMD EPYC).", "r²SCAN+rVV10+SOC single point with density of states (10 atoms, 60 k-points, 480-point k-mesh for the density of states): 52 s on 16 vCPUs (Intel Xeon).", "Together these used 5.5 vCPU-hours."]}}